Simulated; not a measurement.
{"formula": "ScRh3O6", "space_group": "Cmmm", "property": "band gap", "method": {"name": "HSE06, without phonons or spin–orbit coupling", "program": "dft", "known_error": "In our tests HSE06 left no gap in two magnets that are measured to have one of about 1 eV or more."}, "notes": ["The calculation keeps the crystal's symmetry, so it could miss a gap that needs orbitals or charges to order, or atoms to pair.", "Spin–orbit coupling, which is left out, can open a gap in a partly filled 4d or 5d shell.", "An atomic sphere holds only a third to three quarters of a 4d or 5d ion's spin.", "The remaining notes are on the crystal's structure and ground state.", "Without a U, r²SCAN can turn an insulating oxide or halide with moments into a metal.", "r²SCAN can give a metal moments that are too large, or that the real one lacks, and can choose the wrong order."], "caution": "The crystal's structure or ground state is in some doubt; see the notes after the results.", "values": {"band_gap_eV": 0.0, "sizes_of_the_largest_moments_within_atomic_spheres_μB": {"Rh": 0.91}}, "structure": {"cell": {"a": 7.01, "b": 9.928, "c": 3.179}, "sites": [["Sc", "2a", 0, 0, 0], ["Rh", "2b", 0.5, 0, 0], ["Rh", "4f", 0.25, 0.25, 0.5], ["O", "4j", 0, 0.1436, 0.5], ["O", "8p", 0.2063, 0.3705, 0]], "relaxed_in": "r²SCAN", "starting_structure": "a calculated one from the Alexandria database"}, "ground_state": {"method": "r²SCAN", "program": "dft", "energy_above_hull_meV_per_atom": 47, "band_gap_eV": 0.0, "magnetic_order": "antiferromagnetic", "kind_of_order_is_decided_in_this_method": false}, "notes_on_the_results": {"notes": ["The bands touch, cross or nearly do, so any gap is under 0.05 eV.", "The band edges aren't followed once the gap has closed, so how far the bands overlap or have crossed is unknown.", "The remaining notes are on the crystal's structure and ground state.", "The magnetic order is undecided, since the lowest states are too close to rank with confidence.", "The ground state leaves out spin–orbit coupling, which is strong on Rh, and can change or remove the moments, and with them the order and any gap."]}, "run_times": {"this_property": ["HSE06 single point with band energies, 2 runs (40 atoms, 45 k-points, bands at 11 k-points, spin-polarised): 22 to 30 min each on 32 vCPUs (AMD EPYC).", "PBEsol+U single point, 2 runs (40 atoms, 2×2×2 k-mesh, spin-polarised): 29 to 30 s each on 4 vCPUs (AMD EPYC).", "PBEsol+U search for the lowest filling of the orbitals (40 atoms, 2×2×2 k-mesh, spin-polarised, light settings): 3.4 min on 4 vCPUs (AMD EPYC).", "Together these used 28 vCPU-hours."]}}